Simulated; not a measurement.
{"formula": "Cs2Hg3Ge2S8", "space_group": "P-1", "property": "large polarons", "method": {"name": "r²SCAN+rVV10, by Fröhlich's model and Feynman's solution of it, from the band masses, the Born charges and the vibrations at Γ, with the response to a field in r²SCAN", "program": "dft", "known_error": "In our tests on six simple semiconductors and halides, the electrons' coupling lay within 20% of the value that follows from measurements in five (listed by Devreese, arXiv:cond-mat/0004497) and was half of it in CuCl (whose measured phonon we took from memory), and holes, edges of d or f bands and compounds of Pb, Bi or Po weren't tested."}, "notes": ["Spin–orbit coupling is left out. Where an edge is made of the levels of Hg, other than s levels, it can change that carrier's mass severalfold, and the other values change with the mass.", "Masses are in electron masses, at the polar phonons' energy from each band edge, and α is the Fröhlich coupling. The model leaves out short-range forces, which can trap a carrier whatever its α.", "Here k is in the reciprocal vectors of the cell that is given.", "The remaining notes are on the crystal's structure and ground state.", "The gap in r²SCAN+rVV10 is typically 20 to 30% too narrow, by our tests."], "caution": "Some of these results are doubtful; see the notes after them.", "structure": {"cell": {"a": 6.601, "b": 7.812, "c": 9.03, "alpha": 107.9, "beta": 91.8, "gamma": 108.33}, "sites": [["Cs", "2i", 0.3938, 0.5414, 0.7546], ["Hg", "1a", 0, 0, 0], ["Hg", "2i", 0.1929, 0.9265, 0.6171], ["Ge", "2i", 0.2335, 0.8355, 0.2357], ["S", "2i", -0.0007, 0.7037, 0.0122], ["S", "2i", 0.1663, 0.647, 0.3815], ["S", "2i", 0.2159, 0.1187, 0.3722], ["S", "2i", 0.4487, 0.1372, 0.8488]], "relaxed_in": "r²SCAN+rVV10", "starting_structure": "a calculated one from the Materials Cloud three-dimensional crystals database, as copied in the data set Massive Atomic Diversity"}, "values": {"electron_frohlich_coupling": null, "electron_polaron_binding_meV": null, "electron_polaron_mass_m_e": null, "hole_frohlich_coupling": null, "hole_polaron_binding_meV": null, "hole_polaron_mass_m_e": null, "mean_longitudinal_polar_phonon_meV": null}, "ground_state": {"method": "r²SCAN+rVV10", "program": "dft", "energy_above_hull_meV_per_atom": 0, "magnetic_order": "none"}, "notes_on_the_results": {"notes": ["A polar vibration is so soft that the coupling depends on small errors in the forces. The lowest polar one lies at 29 cm⁻¹, and its kinetic energy is 80% Hg and 11% S. Adding (2.5 meV)² to the square of each vibration's energy changes the coupling by more than our limit of 8%.", "ε∞ is 4.95 and ε₀ is 11.0, and 1/ε∞ − 1/ε₀, as a mean over directions, is 0.108. The longitudinal polar modes that screen most lie between 5 and 50 meV. One mean stands for them only roughly. Of all this, only ε∞ counts as a value.", "Electrons, at Γ: the conductivity mass is 0.34, and α uses ⟨√m⟩² = 0.35. Summed over the polar modes, α is 1.95, and with a mean phonon of 17 meV the length √(ħ/2mω) is 25.1 Å. The polaron is bound by 34.4 meV, and its mass is 0.50. None of these numbers for the electrons counts as a value, since they rest on that soft vibration.", "Holes, at Γ: the conductivity mass is 1.2, and α uses ⟨√m⟩² = 1.5. Summed over the polar modes, α is 3.98, and with a mean phonon of 17 meV the length √(ħ/2mω) is 12.1 Å. The polaron is bound by 72.2 meV, and its mass is 5.7. With the band's anisotropy, the coupling is taken to add to the polaron's mass as α = 5.35 would in a round band. By direction and band, the masses run from about 0.53 to 4.0 or more, so one mass stands for them only roughly. Another valley at the zone-boundary point k = (0, 0.5, −0.5), 0.06 eV further from the gap, is left out. None of these numbers for the holes counts as a value, since they rest on that soft vibration."]}, "run_times": {"this_property": ["r²SCAN+rVV10 finite-difference Γ-point phonons with their ground state (15 atoms, 48 k-points): 5.6 min on 16 vCPUs (Intel Xeon).", "r²SCAN DFPT permittivity and Born charges with their ground state (15 atoms, 48 k-points, further k-points of its own for the field's response): 60 s on 16 vCPUs (AMD EPYC).", "r²SCAN+rVV10 single point with band energies, 4 runs (15 atoms, 24 k-points): from 5 s (bands at 22 k-points) to 63 s (bands at 189 k-points) on 16 vCPUs, summing to 85 s.", "Together these used 2.1 vCPU-hours."]}}